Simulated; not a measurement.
{"formula": "La4Al6O15", "space_group": "C2/c", "property": "orbital make-up of the electronic states", "method": {"name": "r²SCAN, with Löwdin's projections of the states", "program": "our DFT code", "known_error": "In our tests on 61 crystals, our DFT code and VASP agreed within 0.05 eV on a centre and 1 point on a share nine times in ten, but another choice of orbitals often changes a share by 10 to 60% of itself, and typically moves a centre by 0.1 eV, or by 0.3 for an early metal's d and 0.7 for a metal's p."}, "notes": ["Our DFT code projects the states on free atoms' orbitals, made orthogonal by Löwdin's method, and our own script averages over energy, so counts and shares are approximate.", "A shell's centre is the mean energy of the middle 80% of its filled states, over all its element's atoms, and its marks are the means around their 10% and 90% points. Its count includes its share of the bonds, so a formally empty shell has one too.", "What a shell has below the lowest energy that is counted, as in the 2s bands of N, O and F, is left out, so its count can be short.", "Energies are from the valence-band top, and states are counted down to −12 eV. A shell may have gaps between its marks, so its centre is a mean and needn't be a level. Weight in a distant band can pull a mark far out, and the centre too.", "The shares of the highest filled and the lowest empty state are means over any states that are degenerate with them. Those within 0.3 eV can differ, since a flatter band nearby can outweigh that state.", "The d shell of La is wide enough to take in part of the neighbours' states, so its weight in the filled states can be too high.", "The f shell of La is empty in the free atom, so its count is mixed in from other states, and its weight in the filled states depends much on the projection.", "r²SCAN puts the empty f levels of La too low, so their share of the lowest empty states can be too high.", "The remaining notes are on the crystal's structure and ground state.", "The gap in r²SCAN is typically 20 to 30% too narrow, by our tests."], "caution": "Some of these results are doubtful; see the notes after them.", "structure": {"cell": {"a": 12.887, "b": 4.997, "c": 21.026, "beta": 93.5}, "sites": [["La", "8f", 0.1361, 0.2055, 0.3004], ["La", "8f", 0.145, 0.2229, 0.1024], ["Al", "8f", 0.0789, 0.2605, 0.6948], ["Al", "8f", 0.0842, 0.2904, 0.9143], ["Al", "8f", 0.1626, 0.1845, 0.4748], ["O", "4e", 0, 0.8867, 0.25], ["O", "8f", 0.0313, 0.1569, 0.6192], ["O", "8f", 0.0726, 0.3926, 0.1977], ["O", "8f", 0.0792, 0.3591, 0.4206], ["O", "8f", 0.1182, 0.1405, 0.988], ["O", "8f", 0.1791, 0.203, 0.8614], ["O", "8f", 0.1989, 0.1042, 0.7071], ["O", "8f", 0.2065, 0.3126, 0.551]], "relaxed_in": "r²SCAN", "starting_structure": "a calculated one from the Alexandria database"}, "values": {"filled_shells": {"La 5d": {"electrons_per_atom": 1.1, "centre_eV": -2.02, "lower_mark_eV": -3.8, "upper_mark_eV": -0.7}, "La 4f": {"electrons_per_atom": 0.2, "centre_eV": -1.19, "lower_mark_eV": -3.1, "upper_mark_eV": -0.2}, "Al 3p": {"electrons_per_atom": 0.7, "centre_eV": -2.83, "lower_mark_eV": -4.1, "upper_mark_eV": -1.3}, "O 2p": {"electrons_per_atom": 5.0, "centre_eV": -1.73, "lower_mark_eV": -3.9, "upper_mark_eV": -0.3}}, "shares_within_0.3_eV_of_the_valence_band_top_percent": {"O 2p": 93, "La 5d": 2, "La 4f": 2, "Al 3p": 1, "the rest": 3}, "shares_within_0.3_eV_of_the_conduction_band_bottom_percent": {"La 4f": 37, "La 5d": 5, "Al 3p": 4, "O 2p": 4, "the rest": 49}, "shares_of_the_highest_filled_state_percent": {"O 2p": 95, "La 4f": 1, "La 5d": 1, "Al 3p": 1, "the rest": 2}, "shares_of_the_lowest_empty_state_percent": {"La 4f": 21, "La 5d": 3, "Al 3p": 3, "O 2p": 3, "the rest": 70}}, "ground_state": {"method": "r²SCAN", "program": "our DFT code", "energy_above_hull_meV_per_atom": 113, "magnetic_order": "none"}, "notes_on_the_results": {"notes": ["The rest of the states lies in shells that aren't named, such as most elements' outer s, or in no orbital, as between the atoms. At the conduction-band bottom it is so large that the named shells are a poor description. Most metals' empty p shells aren't projected on, so their neighbours' counts and shares take in part of that weight."]}, "run_times": {"this_property": ["Our DFT code, r²SCAN single point with density of states (50 atoms, 108 k-points, 432-point k-mesh for the density of states): 3.1 min on 16 vCPUs (AMD EPYC)."]}}